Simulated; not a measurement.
{"property": "capture of carriers at a defect's level", "host": "anatase TiO₂", "formula": "TiO2", "space_group": "I4_1/amd", "defect": "a vacancy of Ti", "symbol": "v_Ti", "level": "(0/-1)", "method": "Every value is calculated by DFT, and not measured, in our plane-wave PAW DFT code. Each is under its method's name: the screened hybrid HSE06; DD-r²SCAN, which is r²SCAN with a share of 1/ε∞ = 0.166 of unscreened exact exchange; the middle-range hybrid HISS; or plain r²SCAN, whose gap is too narrow. The cell has 162 sites, on r²SCAN's lattice, with one mean-value k-point and smooth cutoffs centred on 510 eV (HSE06 and HISS) and 540 eV (DD-r²SCAN and r²SCAN). Each charge's start came from a search of many sites, shapes and spins in r²SCAN and HSE06, on an earlier build. HSE06 relaxed those starts. To find two states that a downhill path joins, one charge's structure is then given the other charge and relaxed. Each method relaxed both states at those spins, and followed each along the line through the minima, with closed shells kept unpolarised. Lower electronic states were searched for at both minima's structures, and not at the other points. The points take a looser SCF tolerance than the default, which moved a test's energy by under 0.2 meV. Where the carrier leaves its orbital on the defect, the difference of the two curves is extended as a straight line. Levels have Kumagai and Oba's correction (Phys. Rev. B 89, 195205), and count from that method's own band edges. The ions beyond the cell are added, as a second vibration that a point charge displaces, to the relaxation energies, Huang–Rhys factors, light, barriers and cross-sections. Cross-sections follow Alkauskas, Yan and Van de Walle (Phys. Rev. B 90, 075202), on each method's anharmonic curves. All take HSE06's electron–phonon coupling with the bands within 26 meV of the edge, uncorrected for the cell's charge, and a point charge's Sommerfeld factor at HSE06's harmonic mean mass. That analysis is by our own code. There is no spin–orbit coupling, dispersion term, vibrational entropy or narrowing of the gap by vibrations.", "lab_check": {"result": "This kind missed most of the marks that were set before it was compared with measurements. Only its levels passed. The figures are HSE06's, mostly for Si, Ge and GaN, and no gate oxide or silicon nitride was checked.", "levels": "Passed in HSE06 and DD-r²SCAN, and missed in the other two. 55 of 57 were found, and missed by 0.13 eV on average (10% of the gap), and by up to 0.67. DD-r²SCAN's missed by 0.13, HISS's by 0.18 and r²SCAN's by 0.28. Differences within a host missed by 0.14 eV, which is 90% of their mean size, though those over 0.2 eV had the right sign in 93% of pairs. The only three in oxides (Ga₂O₃ and ZnO) were all about 0.4 eV too shallow (34 to 71% of their depth). HSE06's gaps of GaN and AlN are 8% too narrow, and the other hybrids' 5 to 16% too wide. Oxides' gaps may be further off.", "relaxation_energies": "Missed. 20 were too large by 0.17 eV on average (53% of the measured mean), as an offset and not a factor, and the other hybrids' were larger still. In GaN about 0.07 eV of that comes from how the measured ones are defined. Changes within a host were good to 28%, and those over 0.1 eV had the right sign in 96% of pairs. Ten phonon energies were 37% too low, largely as they leave out the ions beyond the cell.", "light": "Missed. All 16 energies were too low, by 0.45 eV on average (17%; DD-r²SCAN's missed by 12% and HISS's by 11%) and by up to 1.3 in ZnO, though changes over 0.2 eV within a host all had the right sign. Ten widths in GaN were within 11% on average, but their order was unreliable.", "cross_sections": "Missed badly. 30 of 44 got a value. The 16 that release under three times their relaxation energy were off by a median factor of 10, and by up to 10⁵. The other 14 were off by a median factor of about 6,000, and by up to 10¹⁰ or more, nearly all too low, as were all 7 at attractive centres.", "barriers": "Missed. The cross-sections' own had a value for only 11, which missed by 0.02 eV on average, or as much as their size. Of the 16 classical barriers on the curves, 8 were under 0.1 eV, and the rest were 0.12 to 2.3 eV. So a high barrier or a small cross-section here doesn't show that the real capture is slow."}, "known_error": "A random sample, of 69 levels of 25 defects, was repeated in HSE06 in a cell about twice as large, at one k-point. In gaps over 2 eV the levels moved by 0.3% of the gap on average, the relaxation energies by 1.5% of their mean and the barriers by 5% of theirs. In narrower gaps those were 1.3%, 7% and 27%, the last mostly in a few cases. Cross-sections typically moved under twofold, but at worst by over 10⁵ (in Ge). By the later, fuller set of those repeats, about one in nine distances between the minima, and one in seven Huang–Rhys factors, moved by 10% or more. Searching 26 crossings in all coordinates changed their barriers by about 20% of their mean, and lowered 5 by over 0.1 eV. In a small cell, VASP's HSE06 repeated 172 sums of the two relaxation energies to 0.3% of their mean in the wider gaps, and to 0.5% in the narrower. In one more it ended in another electronic state, and was 55% higher. A barrier that rests on an extended curve is rough. Searching 61 defects again, with three times the random moves, found a lower state at 7 of their 183 stable charges (4%).", "definitions": "Q is the mass-weighted distance along the straight line from the higher charge's minimum (x = 0) to the lower's (x = 1). A charge's relaxation energy is its energy at the other's structure above its own minimum. Its phonon energy is from the cell's curvature along Q about that minimum, and its Huang–Rhys factor counts the phonons in its relaxation. A barrier on the curves is the least classical energy at which the two states meet, with the carrier at its band's edge. Tunnelling or a crossing off the line can make a real activation energy far lower, and a repulsive centre's field adds to it. Marcus's is (released − λ)²/4λ, for the mean relaxation energy λ, where the two are within twofold. A capture is inverted if it releases more than the final charge's relaxation energy. Light's energies are vertical ones, between the level and that band's edge. They're given where they lie in the gap and both charges keep the carrier on the defect, and don't show that it glows. A width is at half height, for a Gaussian. It takes one vibration along the line for all those in the cell, and so is narrower than they would give wherever soft and stiff ones both take part. A cross-section is for direct capture by many phonons alone, into one final structure, and is the coefficient over √(3kT/m), with the density-of-states mass. It leaves out capture through excited or hydrogen-like states, other vibrations, Auger capture and light, so a real one can be far larger. The carrier is taken to be in its band, though many oxides trap holes by themselves. A host's atom between the sites, with an empty site beside it, has sometimes just swung aside by about 1 Å, with its bonds whole. A small v is a vacancy.", "notes_with_values_in_HSE06_unless_they_name_another_method": ["In this host HSE06 traps a hole with no defect, about 0.51 eV from its band's edge. So a defect binds one only by as much as its level is deeper than that.", "Some of these results are doubtful; see the notes after them."], "band_gap_eV": {"HSE06": 3.68, "DD-r²SCAN": 3.97, "HISS": 4.47, "r²SCAN": 2.52}, "level_above_valence_band_eV": {"HSE06": 1.21, "DD-r²SCAN": 1.35, "HISS": 1.69, "r²SCAN": 0.47}, "distance_between_the_minima_u½Å": {"HSE06": 8.11, "DD-r²SCAN": 8.32, "HISS": 8.21, "r²SCAN": 8.42}, "longest_move_of_an_atom_Å": {"HSE06": 1.41, "DD-r²SCAN": 1.45, "HISS": 1.43, "r²SCAN": 1.47}, "part_of_each_relaxation_energy_from_ions_beyond_the_cell_eV": 0.24, "states": [{"charge": 0, "net_spin_μB": 2, "structure_in_HSE06": "One O lies between the sites, with 1 O at 1.19 Å and 1 Ti at 2.27 Å. A 6-fold site of Ti is empty, 1.30 Å from the O. A 3-fold site of O is empty, 1.36 Å from the O. The two empty sites are 1.99 Å apart. Of the host's other atoms, these have drawn apart: Ti–O from 1.93 to 2.57 Å and O–Ti from 1.99 to 2.88 Å.", "relaxation_is_a_rough_one_from_an_extended_curve_in": "HSE06, DD-r²SCAN and r²SCAN", "relaxation_energy_eV": {"HSE06": 1.39, "DD-r²SCAN": 1.34, "HISS": 1.7, "r²SCAN": 0.93}, "phonon_energy_meV": {"HSE06": 17, "DD-r²SCAN": 17, "HISS": 18, "r²SCAN": 17}, "Huang_Rhys_factor": {"HSE06": 71.0, "DD-r²SCAN": 67.0, "HISS": 85.0, "r²SCAN": 43.0}}, {"charge": -1, "net_spin_μB": 1, "structure_in_HSE06": "One O lies between the sites, with 1 O at 1.30 Å and 1 Ti at 2.04 Å. A 6-fold site of Ti is empty, 1.32 Å from the O. A 3-fold site of O is empty, 1.25 Å from the O. The two empty sites are 1.93 Å apart.", "relaxation_energy_eV": {"HSE06": 2.06, "DD-r²SCAN": 2.07, "HISS": 2.25, "r²SCAN": 1.77}, "phonon_energy_meV": {"HSE06": 25, "DD-r²SCAN": 25, "HISS": 26, "r²SCAN": 24}, "Huang_Rhys_factor": {"HSE06": 77.0, "DD-r²SCAN": 76.0, "HISS": 80.0, "r²SCAN": 67.0}}], "electron_capture": {"reaction": "v_Ti(0) + e⁻ → v_Ti(-1)", "centre": "neutral", "energy_released_eV": {"HSE06": 2.46, "DD-r²SCAN": 2.62, "HISS": 2.77, "r²SCAN": 2.06}, "barrier_rests_on_an_extended_curve_in": "r²SCAN", "barrier_on_the_curves_eV": {"HSE06": 0.05, "HISS": 0.09, "r²SCAN": 0.04}, "Marcus's_barrier_eV": {"HSE06": 0.08, "DD-r²SCAN": 0.12, "HISS": 0.08, "r²SCAN": 0.09}, "emitted_light_eV": {"HSE06": 0.4, "DD-r²SCAN": 0.56, "HISS": 0.52, "r²SCAN": 0.28}, "its_width_at_0_K_eV": {"DD-r²SCAN": 0.43}, "doubts_on_the_cross_section": "The coupling along the line is very weak, as it is where symmetry forbids it, so other vibrations, or a band just past the edge, may carry the capture. In HSE06, DD-r²SCAN, HISS and r²SCAN the curves cross close to the minimum at which the coupling was taken, where a coupling that is linear in the move vanishes, so the cross-section may be off tenfold or more, mostly by being too small.", "direct_multiphonon_cross_section_at_300_K_cm²": {"HSE06": 3.5e-20, "DD-r²SCAN": 1.2e-20, "HISS": 1.8e-20, "r²SCAN": 4.2e-20}, "its_range_among_the_hybrids_in_decades": 0.5, "in_HSE06": {"coupling_eV_per_u½Å": 0.0003, "coupling_taken_at": "v_Ti(0)", "Sommerfeld_factor_at_300_K": 1.0, "coefficient_at_300_K_cm³_per_s": 4.4e-13, "cross_section_cm²": {"150 K": 2.1e-20, "450 K": 4.7e-20}, "its_activation_energy_near_300_K_eV": 0.02}}, "hole_capture": {"reaction": "v_Ti(-1) + h⁺ → v_Ti(0)", "centre": "attractive", "energy_released_eV": {"HSE06": 1.21, "DD-r²SCAN": 1.35, "HISS": 1.69, "r²SCAN": 0.47}, "barrier_rests_on_an_extended_curve_in": "HSE06, DD-r²SCAN, HISS and r²SCAN", "barrier_on_the_curves_eV": {"HSE06": 0.02, "DD-r²SCAN": 0.0, "HISS": 0.01}, "Marcus's_barrier_eV": {"HSE06": 0.04, "DD-r²SCAN": 0.02, "HISS": 0.01, "r²SCAN": 0.14}, "absorbed_light_that_frees_the_carrier_eV": {"HSE06": 3.28, "DD-r²SCAN": 3.41, "HISS": 3.94, "r²SCAN": 2.24}, "direct_multiphonon_cross_section_at_300_K_cm²": {"HSE06": 1.8e-14, "DD-r²SCAN": 2.7e-14, "HISS": 1.7e-14, "r²SCAN": 5.8e-16}, "its_range_among_the_hybrids_in_decades": 0.2, "in_HSE06": {"coupling_eV_per_u½Å": 0.0049, "coupling_taken_at": "v_Ti(0)", "Sommerfeld_factor_at_300_K": 4.2, "coefficient_at_300_K_cm³_per_s": 1.7e-07, "cross_section_cm²": {"150 K": 3.7e-14, "450 K": 1.1e-14}, "its_activation_energy_near_300_K_eV": -0.03}}, "agreement_between_methods": {"the_level_lies": {"in the gap's lower half": "HSE06, DD-r²SCAN, HISS and r²SCAN"}, "the_lower_barrier_on_the_curves_is": {"neither, within 0.05 eV or both too high": "HSE06", "the hole's": "DD-r²SCAN and HISS", "the electron's": "r²SCAN"}, "the_electron's_capture_is": {"inverted": "HSE06, DD-r²SCAN, HISS and r²SCAN"}, "the_hole's_capture_is": {"not inverted": "HSE06, HISS and r²SCAN", "inverted": "DD-r²SCAN"}, "range_of_λ_among_the_hybrids_as_percent_of_its_mean": 15}, "atoms_in_HSE06": {"orbital_that_takes_the_carrier": "By Löwdin's projections at x = 0.5 and one k-point, which can make like atoms differ, it has 47% on O2 (mostly p), 26% on O1 (mostly p) and 9% on Ti2 (mostly d), and 1% on the half of the atoms that is furthest from the defect.", "bonds_and_near_distances_that_change_most_Å_from_0_to_-1": ["Ti1–O1 3.386 → 2.236", "O1–O6 3.364 → 4.455", "Ti3–O2 2.570 → 3.461", "O2–Ti2 2.882 → 2.038", "O2–O5 3.618 → 2.883", "O2–O6 2.739 → 3.438", "O1–Ti2 2.269 → 2.009", "O2–O1 1.189 → 1.297", "Ti3–O7 2.009 → 1.919"], "columns": "atom | place at x = 0, in Å from the defect's middle | move to x = 1, in Å | moments at x = 0 and 1, in μB | Bader charges likewise", "nearest_atoms": ["O1 | 0.00 -0.59 -0.03 | 0.00 0.74 1.20 | 0.88 0.41 | -0.06 -0.42", "O2 | -0.01 -1.25 -1.01 | 0.01 0.73 1.08 | 0.97 0.54 | 0.02 -0.23", "O3 | -2.00 0.35 -1.47 | 0.01 -0.08 0.01 | 0.01 0.01 | -1.08 -1.06", "O4 | 2.00 0.32 -1.46 | -0.01 -0.07 0.01 | 0.01 0.01 | -1.08 -1.06", "O5 | 0.00 2.31 -0.40 | 0.00 0.00 -0.07 | 0.01 0.00 | -1.06 -1.05", "Ti1 | 0.00 2.48 1.39 | 0.00 -0.10 -0.07 | 0.00 0.00 | 2.36 2.39", "Ti2 | 0.01 -1.96 1.78 | -0.01 0.17 -0.13 | 0.02 0.00 | 2.33 2.38", "O6 | 0.00 0.29 -3.27 | 0.00 -0.03 -0.01 | 0.02 0.00 | -1.10 -1.10", "O7 | 0.01 -3.53 0.89 | 0.00 0.07 -0.07 | 0.01 0.00 | -1.24 -1.25", "Ti3 | -0.01 -3.82 -1.10 | 0.00 0.04 0.02 | 0.01 0.00 | 2.38 2.38"]}, "curves_in_HSE06": {"columns": "x | Q in u½Å | the cell's energy in eV above its own minimum, of v_Ti(0) | of v_Ti(-1). Brackets mark a point that the curve leaves out, as one charge's electrons are changing their state there or before it, and a dash one that wasn't obtained.", "points": ["-0.85 | -6.90 | 2.650 | –", "-0.64 | -5.18 | 1.284 | –", "-0.43 | -3.45 | 0.501 | (3.094)", "-0.21 | -1.73 | 0.111 | 2.380", "0.00 | 0.00 | 0.000 | 1.821", "0.10 | 0.81 | 0.021 | 1.596", "0.20 | 1.62 | 0.081 | 1.379", "0.30 | 2.43 | 0.173 | 1.163", "0.40 | 3.24 | 0.294 | 0.945", "0.50 | 4.06 | 0.435 | 0.728", "0.60 | 4.87 | 0.588 | 0.517", "0.70 | 5.68 | 0.742 | 0.323", "0.80 | 6.49 | 0.885 | 0.159", "0.90 | 7.30 | 1.004 | 0.044", "1.00 | 8.11 | (1.094) | 0.000", "1.18 | 9.59 | (1.313) | 0.184", "1.32 | 10.74 | – | 0.615", "1.48 | 12.02 | – | 1.375", "1.67 | 13.55 | – | 2.524"]}, "host_crystal": {"primitive_cell_Å": ["-3.7775 0.0000 0.0000", "0.0000 -3.7775 0.0000", "1.8888 1.8888 4.7904"], "supercell_matrix": [[2, -1, 2], [1, -2, -2], [4, 1, 1]], "nearest_image_Å": 12.8, "means_over_directions_in_r²SCAN": {"optical_permittivity": 6.02, "static_permittivity": 47.8, "mean_longitudinal_optical_phonon_meV": 100}, "masses_of_one_band_and_valley_in_HSE06": {"electron": {"density_of_states": 0.86, "harmonic_mean": 0.61}, "hole": {"density_of_states": 1.5, "harmonic_mean": 1.4}}}, "notes_on_the_results": {"notes_with_values_in_HSE06_unless_they_name_another_method": ["This v_Ti(0) lies 0.87 eV above the lowest that was found at that charge, and so is metastable. The level between the two charges' lowest states is at 2.09 eV from the valence band's edge.", "v_Ti(-1) is never the lowest charge (a negative U), by at least 0.21 eV: 0 and -4 are equal at 1.88 eV from the valence band's edge.", "In HSE06, DD-r²SCAN, HISS and r²SCAN an atom moves by over 0.6 Å, so one straight vibration describes the change only roughly.", "In HISS the carrier changes its orbital on the defect between the minima. The curves keep to one orbital, so barriers beyond that change are less sure."]}, "run_times": ["HSE06 relaxation and search for lower electronic states in our DFT code, 4 runs (161 atoms): 26 to 53 s each on one H100.", "HSE06 in our DFT code: both charges' relaxations, the points of both curves, and the searches for lower electronic states (161 atoms): 291 s on one H100.", "HSE06 relaxation of the perfect supercell, and band edges in the primitive cell, in our DFT code (162 atoms): 15 s on one H100.", "HSE06 electron–phonon couplings with the band edges in our DFT code (161 atoms): 203 s on one H100.", "DD-r²SCAN in our DFT code: both charges' relaxations, the points of both curves, and the searches for lower electronic states (161 atoms): 356 s on one H100.", "DD-r²SCAN relaxation of the perfect supercell, and band edges in the primitive cell, in our DFT code (162 atoms): 18 s on one H100.", "HISS in our DFT code: both charges' relaxations, the points of both curves, and the searches for lower electronic states (161 atoms): 494 s on one H100.", "HISS relaxation of the perfect supercell, and band edges in the primitive cell, in our DFT code (162 atoms): 43 s on one H100.", "r²SCAN in our DFT code: both charges' relaxations, the points of both curves, and the searches for lower electronic states (161 atoms): 1,441 s on 32 vCPUs (AMD EPYC).", "r²SCAN relaxation of the perfect supercell, and band edges in the primitive cell, in our DFT code (162 atoms): 27 s on 32 vCPUs (AMD EPYC 9755)."]}